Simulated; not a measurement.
{"formula": "C6H8N2O6", "space_group": "P-1", "property": "spin–orbit splittings at the band edges", "method": {"name": "r²SCAN with spin–orbit coupling", "program": "dft", "known_error": "In our tests on 11 semiconductors with no atom heavier than tellurium, r²SCAN's split-off energies were typically 5% under the measured ones (in Carrier and Wei, arXiv:cond-mat/0403409), while its gaps are usually too narrow, and its spin splittings have had only one test against measurement (Sakano et al., arXiv:1205.3005)."}, "notes": ["The bands, and so the gap, were made self-consistent with spin–orbit coupling, with no atom moved.", "The crystal has an inversion, which with time reversal keeps every level twofold, so no band's spins are split.", "Coordinates of k are in the reciprocal axes of the conventional cell.", "The remaining notes are on the crystal's structure and ground state.", "In a crystal of molecules, the gap in r²SCAN+rVV10 was typically 35 to 45% narrower than by G₀W₀ in our tests."], "structure": {"cell": {"a": 6.276, "b": 7.268, "c": 9.712, "alpha": 100.7, "beta": 95.54, "gamma": 112.83}, "sites": [["C", "2i", 0.0363, 0.0397, 0.1871], ["C", "2i", 0.2041, 0.1303, 0.8754], ["C", "2i", 0.2116, -0.0035, 0.2528], ["C", "2i", 0.2865, 0.3779, 0.2323], ["C", "2i", 0.3724, 0.868, 0.6165], ["C", "2i", 0.4267, 0.1622, 0.3089], ["H", "2i", 0.0545, 0.7196, 0.5042], ["H", "2i", 0.1435, 0.7081, 0.9308], ["H", "2i", 0.2076, 0.1766, 0.5743], ["H", "2i", 0.1813, 0.8418, 0.2594], ["H", "2i", 0.2271, 0.5313, 0.9408], ["H", "2i", 0.2843, 0.4155, 0.6025], ["H", "2i", 0.3191, 0.5323, 0.2222], ["H", "2i", 0.5204, 0.1879, 0.9719], ["O", "2i", 0.1698, 0.2812, 0.5419], ["O", "2i", 0.2011, 0.6974, 0.5451], ["O", "2i", 0.2505, 0.306, 0.8643], ["O", "2i", 0.2421, 0.6661, 0.9918], ["O", "2i", 0.3472, 0.0694, 0.9386], ["O", "2i", 0.3797, 0.0414, 0.6275], ["N", "2i", 0.0731, 0.2299, 0.176], ["N", "2i", 0.4646, 0.3526, 0.299]], "relaxed_in": "r²SCAN+rVV10", "starting_structure": "a measured one from the Crystallography Open Database"}, "values": {"r²SCAN_gap_without_the_coupling_eV": 2.99, "r²SCAN_gap_with_the_coupling_eV": 2.99, "valence_top_at": "near k = (0.21, 0.04, 0.04)", "conduction_bottom_at": "zone-boundary point k = (0.5, −0.5, 0.5)", "valence_spin_splitting_meV": 0, "valence_spin_splitting_coefficient_α_eV_Å": 0, "conduction_spin_splitting_meV": 0, "conduction_spin_splitting_coefficient_α_eV_Å": 0}, "ground_state": {"method": "r²SCAN+rVV10", "program": "dft", "energy_above_hull_meV_per_atom": 162, "magnetic_order": "none"}, "notes_on_the_results": {"notes": ["Without the coupling, neither edge is a threefold level that lies clear of the other bands, so no split-off energy is given.", "The remaining notes are on the crystal's structure and ground state.", "Its volume ends 9% smaller and its cell's c ends 9% shorter than in the measured structure from which it began. The calculation leaves out thermal and zero-point expansion."]}, "run_times": {"this_property": ["r²SCAN single point, 2 runs (44 atoms): 5 s (24 k-points) and 19 s (120 k-points) on 16 vCPUs (AMD EPYC).", "r²SCAN single point with band energies, 3 runs (44 atoms, 24 k-points): from 10 s (bands at 30 k-points) to 17 s (bands at 104 k-points) on 16 vCPUs (AMD EPYC), summing to 39 s.", "r²SCAN+SOC single point with band energies (44 atoms, 24 k-points, with a search for the band edges over many further k-points): 32 s on 16 vCPUs (AMD EPYC).", "Together these used 25 vCPU-minutes."]}}